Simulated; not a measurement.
{"film": "amorphous Ga₂O₃", "defect": "one added H", "method": "Plane-wave PAW DFT in VASP 6.6.1, with the potentials In_d, Ga_d_GW, Zn, O and H, at 450 eV, in a periodic amorphous cell of about 72 metal atoms, made self-consistent at the one k-point (¼, ¼, ¼). Each run begins with a rough one in PBEsol, which in a charged cell gives a BRMIX warning, as it starts from neutral atoms. Every run is a single point at a structure that r²SCAN relaxed in our DFT code, in a cell that a learned potential had quenched. A defect's structure is a minimum from a search about one site. It needn't be the lowest there, nor its charge the stable one. The cell has one defect for about 100 O, and a uniform background cancels any charge. Its O are matched to the perfect film's by the least movement, which also names any vacant site, and a distance from the defect is from the nearest of that site and its H. r²SCAN and LAK are meta-GGAs, and HSE06 is a screened hybrid. A quadrupole coupling, as NMR sees it, is C_Q = eQV_zz/h, where V_zz is the largest principal value in size of the electric field gradient at the nucleus, with the atoms at rest and no spin. η is that tensor's asymmetry, from 0 to 1, and near 1 the sign of C_Q means little. Q is 2.85783 for ²H, −25.58 for ¹⁷O, 772 for ¹¹⁵In, 107 for ⁷¹Ga and 122 for ⁶⁷Zn, in mb (Pyykkö, Mol. Phys. 116, 1328, 2018), the last good to 8%. The cores are frozen, so their polarisation is left out. The atoms described are any H, any hydroxyl's O, the nearest metal to any H on metal and, where electrons are trapped, the nearby metal or pair of metals whose spheres gain most s electrons in r²SCAN. Beside an H, those must also match the metals that hold the electrons in our DFT code. If that leaves no O or no metal, the most changed one is added, which is that within 4 Å whose 1s level the defect moves most, up or down. In, Ga and Zn count as bonded to O within 2.65, 2.35 and 2.5 Å, and to H within 2.45, 2.2 and 2.25, and H to O within 1.3.", "film's_making": "The film is modelled by 8 cubic, periodic and stoichiometric cells of 180 atoms, with no surface and no hydrogen of their own. A learned potential cooled each from a melt, at 10 K/ps from 1,900 to 700 K, at no pressure. r²SCAN relaxed the cells to zero pressure, though a cube keeps a shear stress of about 1 GPa, and aged them: it put a vacancy (neutral, and +2) or a proton at each O, or a hydride beside each metal atom, relaxed, undid that and relaxed again, and kept any form that was over 0.04 eV lower with no O–O or metal–metal bond. A wider search can still find lower ones. A sputtered or ALD film isn't made so, and its structure may differ.", "known_errors": "Against PySCF's r²SCAN with all electrons in 11 small molecules, the gradients at In, Ga and Zn were on average 10 to 12% too small with the usual potentials, and 2 to 4% with semicore ones, which free the next s and p shells. With either they were about 4% too small at O, and 3% too large at H. In four cells of amorphous InGaZnO₄, semicore potentials raised In's by 10%, Ga's by 9% and Zn's by 4%. No value here is corrected for that. In five defects' cells with the usual potentials, a cutoff of 600 eV or four k-points moved an element's in r²SCAN by under 1% on average. No larger cell was tried, and no second code has repeated a film.", "lab_check": "Against seven measured couplings of Zn, Ga and O in crystalline oxides and hydroxides, r²SCAN's median miss was 20%, which misses our bar of 15%, LAK's 20% and HSE06's 18%. r²SCAN's were 20 to 26% too small at three Ga, 43% at the one Zn, and up to 17% too large at three O. With semicore potentials, which we tried afterwards, its median miss was 18%. We found none at In or H, or in a film.", "series": "Quadrupole couplings: added H atoms in amorphous Ga₂O₃", "cell": {"name": "cell 7, site 131", "atoms_with_no_defect": "Ga72 O108", "side_Å": 12.8, "film's_density_g/cm³": 5.26}, "charge": "−1", "hydrogen_is": "H on metal", "atoms_within_4_Å_of_the_defect_or_described_below,_by_their_numbers_in_this_cell,_xyz_in_Å": "H 180: 0.00 0.00 0.00; Ga 2: -1.57 -0.41 0.34; Ga 34: -0.06 -0.28 -1.87; O 126: -1.82 0.23 -1.50; O 150: 1.31 0.98 -1.73; O 122: -0.65 -2.07 0.99; O 133: 2.21 0.81 1.10; O 159: 0.21 -2.10 -1.65; O 171: -1.96 0.81 1.74; Ga 19: 0.90 -2.66 0.07; O 123: -0.19 2.71 1.28; O 131: 2.57 -1.81 -0.33; Ga 0: 1.62 2.52 1.04; Ga 3: 0.58 2.69 -1.90; Ga 39: 3.38 -0.19 0.14; O 136: -3.12 -1.55 0.21; O 164: 0.44 -0.73 3.38; O 163: -1.08 3.10 -1.31; Ga 46: -0.74 1.89 2.89; O 121: -0.65 -0.15 -3.73; Ga 24: 2.16 0.24 3.18; O 114: 1.51 3.54 -0.55; Ga 42: -2.14 -3.16 0.91", "about_this_form": ["This form came from a search for H on metal, which usually isn't the lowest at this charge: in r²SCAN a hydroxyl beside a metal–metal bond is often lower."], "nuclei": [{"nucleus": "²H of atom 180", "is": "an H on metal", "neighbours_(and_how_many_O_each_metal_has)": "Ga at 1.66 Å (4 O), Ga at 1.89 Å (4 O); nearest O at 2.37 and 2.38 Å", "C_Q_MHz": {"r²SCAN": 0.042, "LAK": 0.044, "HSE06": 0.043}, "η": {"r²SCAN": 0.67, "LAK": 0.65, "HSE06": 0.7}}, {"nucleus": "¹⁷O of atom 126", "is": "the most changed O within 4 Å", "neighbours_(and_how_many_O_each_metal_has)": "Ga at 1.87 Å (4 O), Ga at 1.90 Å (5 O), Ga at 1.96 Å (4 O)", "from_the_defect_Å": 2.37, "in_the_perfect_film": "Ga at 1.84 Å (4 O), Ga at 1.89 Å (4 O), Ga at 1.93 Å (4 O)", "moved_from_there_Å": 0.41, "in_the_perfect_film_in_r²SCAN": {"C_Q_MHz": 5.35, "η": 0.49}, "C_Q_MHz": {"r²SCAN": 4.3, "LAK": 4.06, "HSE06": 4.44}, "η": {"r²SCAN": 0.47, "LAK": 0.45, "HSE06": 0.47}}, {"nucleus": "⁷¹Ga of atom 2", "is": "the nearest metal to an H on metal", "neighbours": "O at 1.89, 1.93, 1.96 and 2.01 Å; H at 1.66 Å; nearest metal Ga at 2.68 Å", "from_the_defect_Å": 1.66, "in_the_perfect_film": "O at 1.84, 1.84, 1.84 and 1.90 Å; nearest metal Ga at 2.77 Å", "moved_from_there_Å": 0.22, "in_the_perfect_film_in_r²SCAN": {"C_Q_MHz": 13.6, "η": 0.72}, "C_Q_MHz": {"r²SCAN": -16.7, "LAK": -16.9, "HSE06": -17.3}, "η": {"r²SCAN": 0.4, "LAK": 0.4, "HSE06": 0.4}}], "other_atoms_within_4_Å": {"columns": "the atom (and its neighbours), its distance from the defect in Å, C_Q in MHz in the perfect film in r²SCAN, the same here in r²SCAN, LAK and HSE06, and η here in r²SCAN", "rows": ["Ga 34 (4 O and 1 H, was 4 O) 1.89 19.2 11.1 11.2 11.6 0.19", "O 150 (Ga3) 2.38 4.82 5.59 5.36 5.70 0.35", "O 122 (Ga3) 2.39 5.57 3.89 3.70 3.98 0.73", "O 133 (Ga3) 2.60 5.85 6.32 6.02 6.44 0.69", "O 159 (Ga3) 2.68 4.79 4.70 4.41 4.87 0.79", "O 171 (Ga3) 2.74 6.83 6.59 6.23 6.75 0.10", "Ga 19 (5 O) 2.81 17.9 19.2 19.2 19.7 0.29", "O 123 (Ga3) 3.00 5.71 5.84 5.51 6.02 0.14", "O 131 (Ga3) 3.16 6.50 6.58 6.23 6.75 0.33", "Ga 0 (4 O) 3.17 20.1 20.1 20.3 20.6 0.82", "Ga 3 (4 O) 3.34 -20.7 -20.3 -20.4 -21.4 0.46", "Ga 39 (4 O) 3.39 -14.3 -15.0 -15.1 -15.6 0.33", "O 136 (Ga3) 3.49 5.11 5.27 5.01 5.40 0.84", "O 164 (Ga3) 3.49 3.86 4.00 3.71 4.16 0.61", "O 163 (Ga3) 3.53 6.16 6.30 5.97 6.45 0.25", "Ga 46 (5 O) 3.53 -27.1 -25.7 -25.9 -26.5 0.64", "O 121 (Ga4) 3.79 2.86 -2.25 -2.17 -2.33 0.78", "Ga 24 (6 O) 3.85 18.4 19.5 19.9 20.0 0.62", "O 114 (Ga3) 3.89 4.39 4.28 4.01 4.45 0.11", "Ga 42 (5 O) 3.93 16.3 7.9 7.9 8.0 0.35"]}, "run_times": ["r²SCAN ground state, with core levels and field gradients, in VASP, 2 runs (180 to 181 atoms): 570 to 1,113 s each on 16 vCPUs (AMD EPYC, Intel Xeon).", "LAK ground state, with core levels and field gradients, in VASP (181 atoms): 696 s on 16 vCPUs (Intel Xeon).", "HSE06 ground state, with core levels and field gradients, in VASP (181 atoms): 3,331 s on 16 vCPUs (AMD EPYC)."]}